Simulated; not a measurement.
{"subject": "A step of wet etching: the Ge–Si bond of Ge(SiH₃)₂(OH)–SiH₃, attacked in water by HF₂⁻ with NH₄⁺, with 3 further water molecules", "context": "The cluster is a free molecule that stands for one site of SiGe, with no lattice to hold it. The etchant is met in buffered HF. Clusters and etchants are crossed systematically, so this needn't be a workable etch, and one step's rate isn't a film's etch rate.", "cluster_smiles": "[OH][Ge:1]([SiH3])([SiH3])[SiH3:2]", "etchant_smiles": "[F-:3].F.[NH4+]", "numbered_atoms": "1 is the centre, 2 leaves it, and 3 or an atom like it attacks. Protons on N, O, S and halogens are free to move, so the names are of the starting forms.", "total_charge": 0, "method": {"search": "A learned potential (OrbMol-v2), with a correction for the solvent that we fitted to DFT, searched at random for the complexes, intermediates and saddles, with protons passing directly or by way of the other molecules. It kept only paths on which the named etchant breaks the named bond, though a water may bind the centre too, and which leave the cluster's other bonds whole. So an attack by another of the molecules, on another bond or on a capping group may be faster. Most of that search ran on a quicker network that we taught to copy the potential, which then refined the lowest. All structures are closed shells, so no path by way of radicals, or of the solid's own electrons and holes, was searched.", "structures_and_vibrations": "B3LYP-D4 in PySCF, in a C-PCM continuum of water with SMD's radii (but at least 2 Å for metals), then converged the lowest candidates, followed each saddle downhill to both its ends by relaxations in short steps, and gave the vibrations, by differences of its forces. Its basis is def2-SVP on H to F, and def2-TZVP on heavier atoms without the main groups' f functions, with diffuse functions on N, chalcogens and halogens. Every structure, vibration and energy here is from DFT or beyond. ", "energies": "Final energies are single points by PySCF, in the def2-TZVPD basis with density fitting, in SMD's continuum of water at 25 °C, with SMD18's radii for Br and I and at least 2 Å for each metal. Elements past Kr have def2's scalar-relativistic core potentials, and there is no other relativity, no spin–orbit coupling and no counterpoise correction. The second continuum is C-PCM, with 1.2 times the van der Waals radii (1.32 Å for H, and at least 2.4 Å for metals) and no surface tensions. The values in a vacuum are on the same structures. There most ions with two or more negative charges don't bind their last electrons, which only the basis holds in. CCSD(T) is a composite estimate of its basis limit in a vacuum, with ωB97M-V's solvation energy added: Hartree–Fock in quadruple zeta, MP2's correlation extrapolated from triple and quadruple zeta (both by PySCF), and Psi4's DLPNO-CCSD(T) less its local MP2 in triple zeta, with its normal cut-offs, but for a tight one on pairs and looser ones on triples. The bases are jun-cc-pV(n+d)Z for H, B to F and Al to Cl, cc-pwCVnZ for the d block, and aug-cc-pwCVnZ less its highest diffuse shell for the heavier p block, with core potentials from Cu on. The d block's outer cores and the heavier p block's d shells are correlated, and other cores are frozen. On 14 small reactions of ours, the local approximation was 0.014 eV (0.6% of their mean size) from canonical CCSD(T) on average, and at most 0.04 eV (3%), and bound every complex a little too weakly.", "charges_and_bond_orders": "Charges, Wiberg's bond orders (both in intrinsic atomic orbitals) and frontier levels are ωB97M-V's in SMD. Atoms are numbered by their lines in that point's own structure, and angles are in degrees.", "free_energies": "A free energy adds to each method's energy the zero-point and thermal terms of a rigid rotor and harmonic oscillator, with Grimme's free-rotor entropy for soft modes, at 1 mol/L. Each state is the lowest arrangement that was found for it, with no symmetry number or entropy of conformers, so values are for one bond. Changes of conformer and of hydrogen bonds, the moves of protons away from an intermediate's centre or within the reactants' and products' complexes, and a metal's uptake of water are all taken to be fast.", "barriers_and_rates": "The barrier is the largest rise in free energy along the path, from the separate reactants, their complex, or any intermediate that is reached before that rise's top. B3LYP-D4, with estimated thermal terms, judges which minima off the path are so reached. But where such a minimum seemed deep enough to raise the barrier, and its way in lay within about 30 kJ/mol of that top, ωB97M-V at 25 °C settles it for all methods. Every method's barrier is along the path that is lowest by ωB97M-V, which needn't be its own lowest. Rates are Eyring's, with no tunnelling or recrossing. The continuum is that of pure water at 25 °C at every temperature, which is a rough stand-in for a hot or concentrated bath, and its own entropy is counted in the energy. Bringing molecules together costs a gas's entropy here, so a barrier from the separate reactants probably grows too fast with temperature, by roughly 15 kJ/mol in 100 K, and these rates give no reliable activation energy."}, "known_errors": "These calculations missed their check against measurements, in every method. On 31 measured rates of molecules in water, ωB97M-V's barriers are 13 kJ/mol (17%) off on average, which is over a hundredfold in rate. It orders 49 of 53 clearly different pairs of molecules' rates rightly, but its differences are about as far off as the measured ones are large. Against 19 etch rates of Si, Ge and their compounds, each taken as one site's barrier, it's 27 kJ/mol (30%) off, and orders only 16 of 21 clear pairs rightly, so it doesn't predict selectivities. Its 22 activation energies are 30 kJ/mol (51%) too low on average. No molecule tested an oxidation, fluoride's attack on Si, or any bond of Si or Ge but Si–O, and nothing tested HfO₂, ZrO₂, a low-k film or any III–V compound but AlN. For bonds of Ge, ωB97M-V rightly makes SiGe slower than Si in TMAH, but with a barrier 40 kJ/mol (46%) too high. That of Ge in H₂O₂ is 57 (83%) too high, which wrongly makes it slower than Si there, though it really etches far faster. In our own tests, three new searches in place of the one, with an earlier and less thorough way of following them up, moved 102 barriers by 4 kJ/mol (6%) on average, 13 of them by over 10, and by at most 26. Converging and vibrating the structures again in a triple-zeta basis on every atom moved 21 smaller cases' barriers by 1.2 kJ/mol (1.4%) on average, and by at most 4. The forces leave out the grid's response. Adding it, on a finer grid, moved 34 structures' free energies by 0.3 kJ/mol on average (0.4% of a typical barrier), and by at most 3.", "separate_reactants": {"about": "The zero of every level is the cluster alone at 1 mol/L, and the etchant together with its waters at 1 mol/L, each in the continuum. That leaves out the coming together of HF₂⁻ and NH₄⁺ from a dilute bath, whose free energy is +11 kJ/mol by ωB97M-V at 1 mol/L, from three waters round each.", "cluster": {"centre": "Ge2", "centre's_charge": 0.33, "centre's_neighbours": [{"atoms": "Ge2–Si5", "group": "SiH₃, which leaves", "length_ang": 2.404, "bond_order": 0.96, "charge": 0.42}, {"atoms": "Ge2–O1", "group": "OH", "length_ang": 1.852, "bond_order": 0.73, "charge": -0.89, "hydrogen_bonds_accepted": 0, "angle_from_the_leaving_atom": 107}, {"atoms": "Ge2–Si3", "group": "SiH₃", "length_ang": 2.396, "bond_order": 0.97, "charge": 0.44, "angle_from_the_leaving_atom": 113}, {"atoms": "Ge2–Si4", "group": "SiH₃", "length_ang": 2.404, "bond_order": 0.96, "charge": 0.42, "angle_from_the_leaving_atom": 113}], "highest_filled_eV": -9.252, "lowest_empty_eV": 0.746}, "etchant_with_its_waters": {"molecules": "HF₂⁻ + NH₄⁺ + 3 H₂O", "highest_filled_eV": -11.541}}, "mechanism": "direct: no adduct of the new group was found to lie on the path", "lowest_path_found": [{"point": "the reactants' complex", "molecules": "GeSi₃H₁₀O + HF₂⁻ + NH₄⁺ + 3 H₂O", "free_energy_at_25_C_kJ_per_mol": {"ωB97M-V": 21.6, "PBE0-D3(BJ)": 15.1, "r²SCAN-D4": 16.9, "LC-ωPBE-D3(BJ)": 18.0, "ωB97M-V in C-PCM": 23.0}, "energy_without_thermal_terms_by_ωB97M-V_kJ_per_mol": -32.3, "centre": "Ge2", "centre's_charge": 0.3, "centre's_neighbours": [{"atoms": "Ge2–Si5", "group": "SiH₃, which leaves", "length_ang": 2.401, "bond_order": 0.96, "charge": 0.44}, {"atoms": "Ge2–O1", "group": "OH", "length_ang": 1.854, "bond_order": 0.71, "charge": -0.81, "hydrogen_bonds_accepted": 2, "angle_from_the_leaving_atom": 106}, {"atoms": "Ge2–Si3", "group": "SiH₃", "length_ang": 2.401, "bond_order": 0.96, "charge": 0.43, "angle_from_the_leaving_atom": 114}, {"atoms": "Ge2–Si4", "group": "SiH₃", "length_ang": 2.398, "bond_order": 0.97, "charge": 0.44, "angle_from_the_leaving_atom": 114}]}, {"point": "held point 1", "what": "No lower saddle was found for this part, in which Ge2–F6 forms and Ge2–Si5 breaks. In its place this is the structure relaxed with Ge2–Si5 held apart, from which DFT falls to the bonded side when it's let go.", "force_left_on_that_bond_eV_per_ang": 0.05, "free_energy_at_25_C_kJ_per_mol": {"ωB97M-V": 154.6, "PBE0-D3(BJ)": 154.2, "r²SCAN-D4": 151.9, "LC-ωPBE-D3(BJ)": 170.8, "ωB97M-V in C-PCM": 156.5}, "energy_without_thermal_terms_by_ωB97M-V_kJ_per_mol": 103.2, "note": "By ωB97M-V, with the thermal terms, it lies under a neighbouring minimum, and so is no barrier from that side.", "centre": "Ge2", "centre's_charge": 0.88, "centre's_neighbours": [{"atoms": "Ge2–Si5", "group": "SiH₃, which leaves", "length_ang": 3.908, "bond_order": 0.05, "charge": -0.26}, {"atoms": "Ge2–O1", "group": "OH", "length_ang": 1.829, "bond_order": 0.71, "charge": -0.81, "hydrogen_bonds_accepted": 2, "angle_from_the_leaving_atom": 57}, {"atoms": "Ge2–Si3", "group": "SiH₃", "length_ang": 2.41, "bond_order": 0.93, "charge": 0.43, "angle_from_the_leaving_atom": 96}, {"atoms": "Ge2–Si4", "group": "SiH₃", "length_ang": 2.41, "bond_order": 0.94, "charge": 0.44, "angle_from_the_leaving_atom": 77}, {"atoms": "Ge2–F6", "group": "F", "length_ang": 1.824, "bond_order": 0.58, "charge": -0.58, "hydrogen_bonds_accepted": 1, "angle_from_the_leaving_atom": 152}]}, {"point": "intermediate 1", "what": "an intermediate with the bond broken and a new group on the centre", "molecules": "GeSi₂H₇OF + SiH₃⁻ + HF + NH₄⁺ + 3 H₂O", "free_energy_at_25_C_kJ_per_mol": {"ωB97M-V": 154.7, "PBE0-D3(BJ)": 152.9, "r²SCAN-D4": 150.3, "LC-ωPBE-D3(BJ)": 170.4, "ωB97M-V in C-PCM": 156.9}, "energy_without_thermal_terms_by_ωB97M-V_kJ_per_mol": 98.2, "centre": "Ge2", "centre's_charge": 0.88, "centre's_neighbours": [{"atoms": "Ge2–Si5", "group": "SiH₃, which leaves", "length_ang": 5.096, "bond_order": 0, "charge": -0.27}, {"atoms": "Ge2–O1", "group": "OH", "length_ang": 1.803, "bond_order": 0.81, "charge": -0.84, "hydrogen_bonds_accepted": 1, "angle_from_the_leaving_atom": 78}, {"atoms": "Ge2–Si3", "group": "SiH₃", "length_ang": 2.405, "bond_order": 0.95, "charge": 0.45, "angle_from_the_leaving_atom": 175}, {"atoms": "Ge2–Si4", "group": "SiH₃", "length_ang": 2.415, "bond_order": 0.93, "charge": 0.43, "angle_from_the_leaving_atom": 49}, {"atoms": "Ge2–F6", "group": "F", "length_ang": 1.839, "bond_order": 0.54, "charge": -0.58, "hydrogen_bonds_accepted": 1, "angle_from_the_leaving_atom": 79}]}, {"point": "saddle 1", "what": "Between the two ends of its descents, H29 moves from F7 to O10 and H30 moves from O10 to Si5.", "unstable_mode_per_cm": "1038i", "that_mode_mostly_changes": ["O10–H30", "Si5–H30"], "free_energy_at_25_C_kJ_per_mol": {"ωB97M-V": 151.6, "PBE0-D3(BJ)": 150.0, "r²SCAN-D4": 141.8, "LC-ωPBE-D3(BJ)": 161.8, "ωB97M-V in C-PCM": 153.9}, "energy_without_thermal_terms_by_ωB97M-V_kJ_per_mol": 107.5, "note": "By ωB97M-V, with the thermal terms, it lies under a neighbouring minimum, and so is no barrier from that side.", "centre": "Ge2", "centre's_charge": 0.86, "centre's_neighbours": [{"atoms": "Ge2–Si5", "group": "SiH₃, which leaves", "length_ang": 3.972, "bond_order": 0, "charge": -0.06}, {"atoms": "Ge2–O1", "group": "OH", "length_ang": 1.805, "bond_order": 0.79, "charge": -0.85, "hydrogen_bonds_accepted": 1, "angle_from_the_leaving_atom": 85}, {"atoms": "Ge2–Si3", "group": "SiH₃", "length_ang": 2.403, "bond_order": 0.95, "charge": 0.45, "angle_from_the_leaving_atom": 81}, {"atoms": "Ge2–Si4", "group": "SiH₃", "length_ang": 2.411, "bond_order": 0.93, "charge": 0.42, "angle_from_the_leaving_atom": 69}, {"atoms": "Ge2–F6", "group": "F", "length_ang": 1.848, "bond_order": 0.54, "charge": -0.59, "hydrogen_bonds_accepted": 1, "angle_from_the_leaving_atom": 171}], "other_changing_bonds": [{"atoms": "Si5–H30", "length_ang": 1.918, "bond_order": 0.47}, {"atoms": "F7–H29", "length_ang": 1.086, "bond_order": 0.46}, {"atoms": "O10–H29", "length_ang": 1.282, "bond_order": 0.37}, {"atoms": "O10–H30", "length_ang": 1.174, "bond_order": 0.46}]}, {"point": "the products' complex", "molecules": "GeSi₂H₇OF₂⁻ + SiH₄ + NH₄⁺ + 3 H₂O", "free_energy_at_25_C_kJ_per_mol": {"ωB97M-V": -9.3, "PBE0-D3(BJ)": 19.0, "r²SCAN-D4": 1.1, "LC-ωPBE-D3(BJ)": 5.1, "ωB97M-V in C-PCM": -7.8}, "energy_without_thermal_terms_by_ωB97M-V_kJ_per_mol": -66.8, "centre": "Ge2", "centre's_charge": 0.92, "centre's_neighbours": [{"atoms": "Ge2–Si5", "group": "SiH₄, which leaves", "length_ang": 4.199, "bond_order": 0, "charge": 0.58}, {"atoms": "Ge2–O1", "group": "OH", "length_ang": 1.845, "bond_order": 0.69, "charge": -0.84, "hydrogen_bonds_accepted": 1}, {"atoms": "Ge2–Si3", "group": "SiH₃", "length_ang": 2.4, "bond_order": 0.93, "charge": 0.39}, {"atoms": "Ge2–Si4", "group": "SiH₃", "length_ang": 2.395, "bond_order": 0.94, "charge": 0.42}, {"atoms": "Ge2–F6", "group": "F", "length_ang": 1.984, "bond_order": 0.38, "charge": -0.64, "hydrogen_bonds_accepted": 1}, {"atoms": "Ge2–F7", "group": "F", "length_ang": 1.989, "bond_order": 0.37, "charge": -0.65, "hydrogen_bonds_accepted": 1}]}], "barrier": {"at_25_C_kJ_per_mol": {"ωB97M-V": 154.7, "PBE0-D3(BJ)": 154.2, "r²SCAN-D4": 151.9, "LC-ωPBE-D3(BJ)": 170.8, "ωB97M-V in C-PCM": 156.9}, "range_over_the_methods_kJ_per_mol": 18.9, "that_range_as_percent_of_ωB97M-V's_barrier": 12, "by_ωB97M-V_it_runs": "from the separate reactants to intermediate 1", "its_parts_by_ωB97M-V_kJ_per_mol": {"energy_in_a_vacuum": 127.4, "the_continuum": -29.2, "zero_point_energy": 2.3, "thermal_enthalpy": -0.5, "minus_T_times_entropy": 54.7}, "the_same_rise_by_the_structures'_B3LYP-D4_kJ_per_mol": 161.8}, "rates": [{"celsius": 25, "barrier_by_ωB97M-V_kJ_per_mol": 154.7, "log10_of_the_rate_per_second_with_1_mol_per_L_of_etchant_with_its_parts_together": {"ωB97M-V": -14.3, "PBE0-D3(BJ)": -14.2, "r²SCAN-D4": -13.8, "LC-ωPBE-D3(BJ)": -17.1, "ωB97M-V in C-PCM": -14.7}}, {"celsius": 80, "barrier_by_ωB97M-V_kJ_per_mol": 165.1, "log10_of_the_rate_per_second_with_1_mol_per_L_of_etchant_with_its_parts_together": {"ωB97M-V": -11.6, "PBE0-D3(BJ)": -11.4, "r²SCAN-D4": -11.1, "LC-ωPBE-D3(BJ)": -13.9, "ωB97M-V in C-PCM": -11.9}}], "another_path": {"mechanism": "direct: no adduct of the new group was found to lie on the path", "points": ["the reactants' complex", {"point": "saddle 2", "what": "Between the two ends of its descents, Ge2–F6 forms, Ge2–Si5 breaks, H12 moves from O9 to O1, H22 moves from O1 to O10 and H29 moves from O10 to Si5.", "unstable_mode_per_cm": "1225i", "that_mode_mostly_changes": ["O10–H29", "Si5–H29"], "free_energy_at_25_C_kJ_per_mol": {"ωB97M-V": 160.9, "PBE0-D3(BJ)": 154.1, "r²SCAN-D4": 143.0, "LC-ωPBE-D3(BJ)": 167.4, "ωB97M-V in C-PCM": 161.9}, "energy_without_thermal_terms_by_ωB97M-V_kJ_per_mol": 118.5, "centre": "Ge2", "centre's_charge": 0.89, "centre's_neighbours": [{"atoms": "Ge2–Si5", "group": "SiH₃, which leaves", "length_ang": 3.823, "bond_order": 0, "charge": 0.03}, {"atoms": "Ge2–O1", "group": "OH", "length_ang": 1.812, "bond_order": 0.76, "charge": -0.86, "hydrogen_bonds_accepted": 1, "angle_from_the_leaving_atom": 92}, {"atoms": "Ge2–Si3", "group": "SiH₃", "length_ang": 2.411, "bond_order": 0.93, "charge": 0.44, "angle_from_the_leaving_atom": 74}, {"atoms": "Ge2–Si4", "group": "SiH₃", "length_ang": 2.413, "bond_order": 0.93, "charge": 0.41, "angle_from_the_leaving_atom": 74}, {"atoms": "Ge2–F6", "group": "F", "length_ang": 1.835, "bond_order": 0.56, "charge": -0.58, "hydrogen_bonds_accepted": 1, "angle_from_the_leaving_atom": 171}], "other_changing_bonds": [{"atoms": "Si5–H29", "length_ang": 1.821, "bond_order": 0.59}, {"atoms": "O10–H29", "length_ang": 1.284, "bond_order": 0.36}]}, "the products' complex"], "barrier_at_25_C_kJ_per_mol": {"ωB97M-V": 160.9, "PBE0-D3(BJ)": 154.1, "r²SCAN-D4": 143.0, "LC-ωPBE-D3(BJ)": 167.4, "ωB97M-V in C-PCM": 161.9}}, "net_reaction": {"about": "That bond's reaction with the neutral reagent, between separate molecules in the continuum with no explicit water, each at 1 mol/L but for water, which is pure. Against eight measured equilibria, ωB97M-V's net reactions are 28 kJ/mol (109%) too favourable for the four in which HF replaces a borate's OH, and 6 (47%) off on average for the rest. Against the NBS tables (Wagman et al., J. Phys. Chem. Ref. Data 11, Suppl. 2, 1982), ωB97M-V in SMD hydrates a lone HF 14 kJ/mol (43%) too weakly, and a water 4 kJ/mol (16%) too strongly, which by itself makes the side with HF too high.", "smiles": "F + [OH][Ge]([SiH3])([SiH3])[SiH3] >> [OH][Ge]([F])([SiH3])[SiH3] + [SiH4]", "free_energy_at_25_C_kJ_per_mol": {"ωB97M-V": -57.8, "PBE0-D3(BJ)": -38.2, "r²SCAN-D4": -54.2, "LC-ωPBE-D3(BJ)": -46.3, "CCSD(T)": -46.0, "ωB97M-V in C-PCM": -57.6}, "energy_without_thermal_terms_by_ωB97M-V_kJ_per_mol": -49.3}, "other_saddles_or_held_points": {"about": "These are the structures' own B3LYP-D4 energies, with no thermal terms, above the reactants' complex. None is on the paths above.", "list": [{"between": ["the reactants' complex", "a side reaction's product"], "is_a_saddle": true, "energy_kJ_per_mol": 39.7, "changing_bonds_ang": ["O–Ge 3.32", "Ge–F 2.89", "Ge–O 1.98"]}]}, "starts_in_the_search": 9191, "series": ["Ge–SiH₃, with OH or SiH₃ on the centre, in which what changes is the number of SiH₃ groups on the centre", "Ge(OH)–SiH₃, with SiH₃ or GeH₃ on the centre, in which what changes is the number of GeH₃ groups on the centre", "M(OH) with three M′H₃ groups, one of which leaves, in which what changes is the elements M and M′", "Ge(SiH₃)₂(OH)–SiH₃ with each etchant"], "structures_ang": {"the separate cluster": ["O 1.787 0.954 -0.810", "Ge 0.280 0.121 -0.129", "Si 0.754 -2.191 -0.544", "Si 0.159 0.656 2.212", "Si -1.613 0.937 -1.366", "H 1.730 1.917 -0.717", "H 2.006 -2.586 0.151", "H -0.370 -3.017 -0.034", "H 0.911 -2.425 -2.002", "H 1.381 0.179 2.909", "H 0.044 2.127 2.390", "H -1.032 0.000 2.812", "H -1.741 2.407 -1.185", "H -2.851 0.278 -0.875", "H -1.443 0.642 -2.812"], "the reactants' complex": ["O -0.090 -0.100 -0.131", "Ge -1.109 -0.724 -1.548", "Si -2.879 -1.998 -0.543", "Si -1.860 1.318 -2.555", "Si 0.382 -2.014 -2.917", "F 2.649 2.091 2.058", "F 0.741 2.459 3.276", "N -1.336 1.467 1.744", "O 1.709 1.967 -0.522", "O 1.391 -1.984 1.096", "O 3.430 -0.453 2.053", "H 0.433 -0.821 0.313", "H -3.815 -2.492 -1.586", "H -2.313 -3.157 0.194", "H -3.622 -1.135 0.412", "H -0.707 2.069 -3.112", "H -2.537 2.152 -1.528", "H -2.819 1.008 -3.646", "H 0.953 -3.130 -2.119", "H 1.488 -1.152 -3.407", "H -0.358 -2.572 -4.078", "H 1.654 2.290 2.710", "H -1.833 2.224 1.263", "H -2.008 0.934 2.305", "H -0.884 0.834 1.028", "H -0.600 1.870 2.363", "H 2.086 2.055 0.378", "H 1.070 1.222 -0.437", "H 2.157 -1.464 1.452", "H 1.773 -2.582 0.436", "H 3.153 0.496 2.092", "H 3.698 -0.676 2.957"], "held point 1": ["O -0.248 0.556 0.720", "Ge 0.633 1.318 -0.690", "Si 0.998 -0.280 -2.457", "Si -0.149 3.574 -1.018", "Si -3.255 0.945 -0.560", "F 2.270 1.473 0.100", "F 1.872 -3.012 0.759", "N 2.972 -0.669 1.847", "O -1.927 -2.498 -1.352", "O -0.330 -2.132 0.805", "O 0.787 0.427 3.260", "H -1.230 0.714 0.523", "H 2.020 0.280 -3.375", "H 1.471 -1.553 -1.867", "H -0.284 -0.471 -3.174", "H -1.111 3.581 -2.144", "H -0.789 4.044 0.233", "H 1.022 4.427 -1.348", "H -3.741 2.013 -1.529", "H -4.528 0.826 0.269", "H -3.530 -0.256 -1.474", "H -0.258 -1.139 0.806", "H 2.693 -1.585 1.444", "H 2.239 -0.351 2.523", "H 3.018 0.036 1.096", "H 3.883 -0.749 2.311", "H -2.580 -3.207 -1.241", "H -2.459 -1.678 -1.393", "H 0.873 -2.639 0.744", "H -0.891 -2.341 0.011", "H 0.241 -0.188 3.772", "H 0.317 0.533 2.398"], "intermediate 1": ["O -1.450 0.568 -0.357", "Ge -0.587 1.692 0.757", "Si -2.312 2.691 2.101", "Si 1.280 2.845 -0.252", "Si 3.248 -0.056 -2.109", "F 0.202 0.515 1.929", "F -1.476 -3.646 0.582", "N -3.003 -1.375 0.895", "O 0.464 -2.864 -0.512", "O 0.046 -0.763 -2.158", "O 2.016 -1.394 1.100", "H 1.050 -2.369 0.130", "H -1.677 3.384 3.247", "H -3.203 1.604 2.577", "H -3.068 3.656 1.267", "H 2.518 2.103 0.069", "H 1.056 2.946 -1.712", "H 1.319 4.198 0.356", "H 3.818 -0.284 -0.703", "H 3.959 1.267 -2.366", "H 4.242 -0.959 -2.836", "H -0.877 0.135 -1.046", "H -3.110 -1.120 1.883", "H -2.452 -0.628 0.401", "H -2.490 -2.280 0.819", "H -3.933 -1.464 0.472", "H 0.226 -2.180 -1.193", "H -0.580 -3.282 0.081", "H 1.020 -0.469 -2.236", "H -0.282 -0.833 -3.069", "H 2.617 -0.951 0.469", "H 1.419 -0.686 1.417"], "saddle 1": ["O -1.099 0.222 0.936", "Ge -1.257 -1.230 -0.124", "Si -0.926 -3.116 1.329", "Si -0.357 -0.952 -2.344", "Si 2.714 -1.253 -0.049", "F -3.074 -1.177 -0.457", "F 1.079 2.799 -1.391", "N 0.962 1.047 2.562", "O -1.452 2.464 -0.457", "O 2.454 1.808 0.262", "O -3.556 1.245 -1.834", "H -1.221 1.080 0.434", "H 0.010 -2.710 2.404", "H -2.237 -3.496 1.913", "H -0.371 -4.246 0.548", "H 0.822 -0.060 -2.299", "H 0.028 -2.296 -2.837", "H -1.409 -0.377 -3.216", "H 3.302 -1.882 -1.293", "H 1.349 -1.928 -0.063", "H 3.382 -2.090 1.022", "H 3.340 2.207 0.263", "H 1.603 1.487 1.868", "H 0.627 1.746 3.233", "H 0.151 0.640 2.026", "H 1.459 0.305 3.067", "H -2.125 2.126 -1.090", "H -0.610 2.585 -0.947", "H 1.725 2.345 -0.646", "H 2.615 0.656 0.104", "H -3.539 0.389 -1.360", "H -4.388 1.663 -1.562"], "the products' complex": ["O 0.170 -1.369 -1.504", "Ge 0.397 0.402 -1.039", "Si 0.754 0.919 1.277", "Si 0.532 1.891 -2.910", "Si -2.318 3.475 -0.139", "F -1.578 0.515 -0.897", "F 2.351 0.066 -1.198", "N 1.124 -3.055 0.501", "O 3.646 -1.705 0.313", "O -2.660 -0.950 1.035", "O -0.801 -2.374 2.471", "H -0.781 -1.534 -1.609", "H 1.508 -0.184 1.924", "H -0.514 1.143 2.012", "H 1.575 2.156 1.342", "H 1.186 1.178 -4.038", "H 1.367 3.063 -2.539", "H -0.804 2.368 -3.345", "H -2.971 3.165 -1.432", "H -2.628 4.884 0.223", "H -0.846 3.344 -0.262", "H -2.827 2.587 0.930", "H 2.087 -2.691 0.645", "H 1.150 -4.063 0.322", "H 0.512 -2.850 1.322", "H 0.730 -2.543 -0.325", "H 3.211 -1.010 -0.241", "H 3.979 -1.232 1.090", "H -3.288 -1.554 0.611", "H -2.290 -0.403 0.298", "H -1.461 -1.836 1.966", "H -0.510 -1.802 3.196"], "saddle 2": ["O -0.330 1.366 -0.901", "Ge 0.772 1.381 0.537", "Si 2.957 2.203 -0.063", "Si 0.238 -0.454 2.011", "Si 2.741 -1.626 -0.765", "F 0.026 2.829 1.381", "F -3.318 -1.151 0.258", "N -1.475 -2.613 -1.226", "O -2.873 1.134 -0.138", "O 0.178 -0.772 -2.291", "O -2.623 2.590 2.127", "H -1.931 1.218 -0.472", "H 2.820 3.656 -0.335", "H 3.425 1.498 -1.279", "H 3.892 1.981 1.065", "H 0.120 -1.693 1.209", "H 1.306 -0.596 3.030", "H -1.055 -0.143 2.668", "H 4.083 -1.547 -1.453", "H 2.722 -3.047 -0.254", "H 3.018 -0.860 0.514", "H -0.136 0.573 -1.507", "H -0.908 -3.199 -0.605", "H -2.187 -2.106 -0.661", "H -0.840 -1.910 -1.724", "H -1.944 -3.214 -1.911", "H -2.877 1.642 0.719", "H -3.111 -0.099 0.093", "H 1.270 -1.108 -1.704", "H 0.386 -0.716 -3.237", "H -2.677 2.037 2.922", "H -1.665 2.746 1.995"]}, "run_times": ["search by a learned potential (OrbMol-v2) plus a model of solvation (32 atoms): 851 s on 32 vCPUs (AMD EPYC).", "convergence of saddles, with the descents to their ends, by B3LYP-D4 in C-PCM water, in PySCF, 4 runs (32 atoms): 877 to 3,497 s each on 16 vCPUs (AMD EPYC).", "relaxation of the lowest candidates by B3LYP-D4 in C-PCM water, in PySCF, 3 runs (32 atoms): 639 to 766 s each on 16 vCPUs (AMD EPYC).", "vibrations by B3LYP-D4 in C-PCM water, in PySCF, 6 runs (32 atoms): 814 to 1,012 s each on 32 vCPUs (AMD EPYC, Intel Xeon).", "search by a learned potential (OrbMol-v2) plus a model of solvation, 3 runs (12 to 17 atoms): 20 to 483 s each on 16 vCPUs (AMD EPYC).", "relaxation of the lowest candidates by B3LYP-D4 in C-PCM water, in PySCF, 5 runs (2 to 17 atoms): 12 to 150 s each on 4 vCPUs (AMD EPYC).", "vibrations by B3LYP-D4 in C-PCM water, in PySCF, 2 runs (15 to 17 atoms): 161 to 193 s each on 16 vCPUs (AMD EPYC).", "search by a learned potential (OrbMol-v2) plus a model of solvation, 2 runs (2 to 5 atoms): 11 to 16 s each on 4 vCPUs (AMD EPYC).", "vibrations by B3LYP-D4 in C-PCM water, in PySCF, 3 runs (2 to 12 atoms): 7 to 341 s each on 4 vCPUs (AMD EPYC).", "def2-TZVPD single points in PySCF, in four functionals in SMD water, and in ωB97M-V also in C-PCM and a vacuum, 6 runs (32 atoms): 812 to 1,111 s each on 8 vCPUs (AMD EPYC, Intel Xeon).", "def2-TZVPD single points in PySCF, in four functionals in SMD water, and in ωB97M-V also in C-PCM and a vacuum, 5 runs (2 to 17 atoms): 11 to 178 s each on 4 vCPUs (AMD EPYC)."]}